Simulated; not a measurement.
{"formula": "BaGeSe3", "space_group": "C2/m", "property": "Bader charges", "method": {"name": "r²SCAN+rVV10, with Bader's analysis of the density", "program": "our DFT code", "known_error": "In our tests on over 100 crystals, our DFT code's and VASP's mean charges of an element differed by 0.01 e in the median, and by about 0.3 e at most, in perchlorates, where our DFT code's match a calculation with all the electrons."}, "notes": ["Sites are numbered by element in the order of the structure's list, and are given only where an element's atoms differ by 0.05 e or more.", "A Bader charge is not an oxidation state: in a salt it's usually smaller, and in an alloy it also counts how the atoms share the space.", "Our own script averages the atoms' charges, and gives any maximum of the density on a bond between two like atoms of a non-metal or metalloid to those atoms.", "The remaining notes are on the crystal's structure and ground state.", "The gap in r²SCAN+rVV10 is typically 20 to 30% too narrow, by our tests."], "structure": {"cell": {"a": 11.574, "b": 9.648, "c": 5.242, "beta": 92.15}, "sites": [["Ba", "4i", 0.1864, 0, 0.7568], ["Ge", "4g", 0, 0.3323, 0], ["Se", "4i", 0.391, 0, 0.2316], ["Se", "8j", 0.1299, 0.2063, 0.2481]], "relaxed_in": "r²SCAN+rVV10", "starting_structure": "a calculated one from the Alexandria database"}, "values": {"mean_charges_e": {"Ba": 1.51, "Ge": 1.04, "Se": -0.85}, "charges_of_unlike_sites_e": {"Se1": -0.69, "Se2": -0.93}, "mean_basin_volumes_Å3": {"Ba": 28.6, "Ge": 15.2, "Se": 34.1}}, "ground_state": {"method": "r²SCAN+rVV10", "program": "our DFT code", "energy_above_hull_meV_per_atom": 46, "magnetic_order": "none"}, "notes_on_the_results": {"notes": ["The remaining notes are on the crystal's structure and ground state.", "The crystal lies 46 meV per atom above another structure of this formula, one built by analogy with a form of BaGeS₃, in space group P2_1/c."]}, "run_times": {"this_property": ["Our DFT code, r²SCAN+rVV10 single point with Bader charges (10 atoms, 128 k-points): 31 s on 4 vCPUs (Intel Xeon)."]}}